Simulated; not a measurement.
{"film": "silicon-rich hydrogenated amorphous silicon nitride (SiN:H) with 13% H", "guest": "Zr", "method": "Plane-wave PAW DFT in our DFT code, at Γ, in fixed periodic cells with one added atom of the guest. Many starts were proposed by a learned potential, and r²SCAN found every structure here, with a cutoff of 330 eV, coarse grids and a held total spin. Energies are single points at those structures, with a free spin and the program's search for lower electronic states, in r²SCAN, r²SCAN+rVV10 and PBEsol at 570 eV, and in HSE06 and DD-PBE0 at 510 eV. (The cutoffs are smooth, and the program's warnings quote their upper ends, 10% higher.) Another method may prefer another site, spin or path than r²SCAN's. DD-PBE0 is PBE0 with 1/ε∞ of exact exchange, here 0.25. A full shell with a wide gap was tested for a magnetic state only in r²SCAN. There is no spin–orbit coupling, and no thermal or zero-point term. A cell's highest filled and lowest empty Kohn–Sham levels are given where they lie at the guest, shifted for its images, which can put them outside the gap.", "cells": "The film is modelled by 5 periodic cells, with no surface, which were chosen from 12 for a low energy and a wide gap. Each was built from chosen groups, with no dangling bond, by Wooten, Winer and Weaire's bond switching on our own rough springs, at a chosen 2.6 g/cm³, so its chemistry is assumed, and a deposited film has more defects. The learned potential PET-MAD-S 1.6 then relaxed each, with or without a brief anneal, and kept whichever of 50 or more local disturbances lowered it, and r²SCAN+rVV10 relaxed it to zero stress. This record uses 2 of them.", "check_against_measurements": "We found no measured energy of solution or charge level to check these against. Ten ions' bonds in silica, two silicate glasses and As₂Se₃ were a mean of 3.7% from those in X-ray absorption, and mostly too long, which missed our mark of 3%. The measured ions have compensating charges nearby, which these lack, and six are in a glass of another composition.", "known_errors": "Cells scatter by a median 0.14 eV, and in 10 trials another seed's first search moved the stablest energy by a mean of 0.15 eV (each about 6% of a typical one), and at worst by 0.65 eV. In cells four times as large, 9 energies at charge +1 moved by a mean of 0.02 eV (about 1%), 16 at +2 by 0.10 eV (2%), and 10 at higher charges by 0.25 eV (5%), and at worst by 0.53 eV. About a tenth of charged sites have a potential that is centred away from the guest, and can be further off. VASP's r²SCAN, at the same structures, differed from 21 energies of solution by a mean of 0.04 eV (1.5%). A search twice as hard found a site over 0.1 eV lower for 16 of 81 charges, and ended that much higher for 3. Real films have rarer and deeper sites, and other defects, than a few small cells do, and their density may differ.", "film_alone": {"atoms_in_a_cell": {"Si": 52, "N": 56, "H": 16}, "density_g_per_cm3": 2.63, "r²SCAN_permittivity_at_Γ_as_a_median_of_three_cells": {"static": 7.06, "optical": 4.07}, "gap_at_Γ_eV": {"r²SCAN": 2.62, "r²SCAN+rVV10": 2.59, "PBEsol": 2.21, "HSE06": 3.29, "DD-PBE0": 4.03}, "flaws_summed_over_these_cells": {"Si with 3 bonds": 2}}, "definitions": "An energy of solution is that of moving one atom from its own crystal (hcp Zr, relaxed in each semilocal method on a dense mesh), or from the vacuum, to the lowest site found in a cell. Any electrons go to or from the middle of that method's gap. A real contact sets another Fermi level, and each eV higher adds the charge × 1 eV, so a negative energy needn't mean that the metal dissolves. A charge is the whole cell's, and needn't be the guest's oxidation state. Its images are corrected by Kumagai and Oba's scheme. Charges from 0 to +4 were tried. A learned potential relaxed over 100 starts in a cell, in its voids and its bonds, and at each charge r²SCAN relaxed the lowest few and some others. In cell 1 r²SCAN also started from low sites found there for V. The guest replaces no atom, so a slow reaction with the film could end lower. A charge has values only if r²SCAN leaves no loose electron, hole or spin in the film in at least half of the cells, though the film's own bonds may take up or give a pair of electrons. A level under 0 or over the gap lies in a band. Two of the film's atoms count as bonded up to 0.33 Å over their covalent radii's sum, unless both are Si, Ge, B or P and they share two or more N, O or C neighbours. A bond is listed as broken or made only if their distance also changes by over 0.5 Å, and a metal's contacts with metals, Si or Ge aren't listed.", "stablest_charge_at_mid-gap": {"r²SCAN": "0", "r²SCAN+rVV10": "0", "PBEsol": "0", "HSE06": "0", "DD-PBE0": "0"}, "its_mean_energy_of_solution_eV": {"from_its_crystal": {"r²SCAN": -0.29, "r²SCAN+rVV10": -0.45, "PBEsol": -0.34}, "from_the_free_atom": {"r²SCAN": -5.96, "r²SCAN+rVV10": -6.41, "PBEsol": -7.12, "HSE06": -5.93, "DD-PBE0": -5.93}}, "references'_moments_μB": {"the_free_atom": 4.0}, "mean_charge_levels_over_the_valence_edge_eV": {"r²SCAN": {"+4/+3": -0.69, "+3/+2": -0.36, "+2/+1": 0.35, "+1/0": 0.5}, "r²SCAN+rVV10": {"+4/+3": -0.7, "+3/+2": -0.35, "+2/+1": 0.35, "+1/0": 0.49}, "PBEsol": {"+4/+3": -0.63, "+3/+2": -0.38, "+2/+1": 0.3, "+1/0": 0.31}, "HSE06": {"+4/+3": -0.25, "+3/+2": 0.03, "+2/+1": 0.83, "+1/0": 0.88}, "DD-PBE0": {"+4/+3": 0.12, "+3/+2": 0.39, "+2/+1": 1.2, "+1/0": 1.24}}, "methods_agree_on": {"the_stablest_charge": true, "the_sign_from_its_crystal": true, "the_sign_from_the_free_atom": true}, "by_charge": {"0": {"mean_from_its_crystal_eV": {"r²SCAN": -0.29, "r²SCAN+rVV10": -0.45, "PBEsol": -0.34}, "mean_from_the_free_atom_eV": {"r²SCAN": -5.96, "r²SCAN+rVV10": -6.41, "PBEsol": -7.12, "HSE06": -5.93, "DD-PBE0": -5.93}, "r²SCAN_lowest_sites": {"cell 1": {"from_its_crystal_eV": -0.16, "film's_bonds_changed": {"broken": {"Si–H": 1, "Si–Si": 1, "Si–N": 2}, "made": {"Si–Si": 1, "Si–H": 1}}, "neighbours_Å": "N 2.07, N 2.08, N 2.30, Si 2.67, Si 2.74, N 2.79, N 2.88", "cell's_moment_μB": 0, "atoms_within_3.6_Å_of_the_guest_xyz": "N -1.05 -1.09 1.42; N 1.62 -0.99 -0.85; N -0.38 1.47 -1.73; Si 0.76 2.47 -0.67; Si -1.52 -1.37 -1.82; N 1.64 -1.27 1.87; N -2.82 0.54 0.16; H -1.33 1.85 -1.76; Si 0.10 -2.16 2.00; Si -2.63 -1.18 0.79; Si 2.57 -1.66 0.44; Si -0.06 0.69 -3.26; Si 2.18 -0.96 -2.48; N -0.83 -0.86 -3.32"}, "cell 2": {"from_its_crystal_eV": -0.41, "film's_bonds_changed": {"broken": {"Si–N": 4}, "made": {"Si–Si": 1, "Si–N": 3, "Si–H": 1}}, "neighbours_Å": "N 2.09, N 2.17, N 2.18, N 2.69, Si 2.74, Si 2.82, N 2.92", "cell's_moment_μB": 0, "lowest_empty_level": {"over_the_film's_valence_edge_eV": 2.2, "share_on_the_guest": 0.3}, "atoms_within_3.6_Å_of_the_guest_xyz": "N -0.23 -1.67 -1.24; N -1.73 0.90 -0.94; N 2.07 0.25 0.63; N 1.34 1.98 -1.23; Si -2.09 -0.98 1.48; Si 0.58 -2.12 1.76; N -0.36 2.76 0.89; H -2.55 1.22 1.22; Si 2.56 1.73 -0.01; Si 1.00 -2.79 -0.86; Si -3.07 -0.05 -0.39; Si 3.03 -1.13 0.67; Si 0.08 3.21 -0.82; H 1.85 -1.24 -2.55; Si -1.92 1.69 -2.40; N 2.59 -2.43 -0.37"}}}, "+1": {"mean_from_its_crystal_eV": {"r²SCAN": 0.52, "r²SCAN+rVV10": 0.35, "PBEsol": 0.46}, "mean_from_the_free_atom_eV": {"r²SCAN": -5.15, "r²SCAN+rVV10": -5.61, "PBEsol": -6.33, "HSE06": -5.16, "DD-PBE0": -5.16}, "r²SCAN_lowest_sites": {"cell 1": {"from_its_crystal_eV": 0.99, "charge_correction_in_that_eV": 0.28, "film's_bonds_changed": {"broken": {"Si–N": 1}}, "neighbours_Å": "N 2.08, H 2.36, N 2.39, N 2.44, Si 2.55, N 2.79", "cell's_moment_μB": 1.0, "guest's_Hirshfeld_moment_μB": 0.6, "highest_filled_level": {"over_the_film's_valence_edge_eV": 0.31, "share_on_the_guest": 0.51}, "lowest_empty_level": {"over_the_film's_valence_edge_eV": 1.59, "share_on_the_guest": 0.35}, "atoms_within_3.6_Å_of_the_guest_xyz": "N -0.76 -0.99 -1.66; H 1.07 -1.55 1.43; N 0.35 2.33 0.38; N 0.34 1.21 -2.10; Si -2.49 0.11 0.55; N -1.78 1.08 1.85; Si -1.18 0.37 -2.62; Si 0.31 2.75 -1.33; Si -1.22 2.61 1.21; Si -2.34 -1.94 1.41; Si -1.80 -2.33 -1.61; N -1.34 -1.38 2.81; H 1.96 -0.77 -2.69; Si 1.77 0.68 -2.93; Si 1.74 -1.23 2.78; N -1.96 -3.01 0.03"}, "cell 2": {"from_its_crystal_eV": 0.05, "charge_correction_in_that_eV": 0.29, "film's_bonds_changed": {"broken": {"Si–N": 4}, "made": {"Si–Si": 1, "Si–N": 3, "Si–H": 1}}, "neighbours_Å": "N 2.07, N 2.13, N 2.19, N 2.66, Si 2.79, N 2.90, Si 2.91", "cell's_moment_μB": 1.0, "guest's_Hirshfeld_moment_μB": 0.15, "atoms_within_3.6_Å_of_the_guest_xyz": "N -0.17 -1.69 -1.19; N -1.69 0.87 -0.95; N 2.08 0.20 0.64; N 1.36 1.94 -1.20; Si -2.08 -1.09 1.51; N -0.32 2.73 0.92; Si 0.61 -2.18 1.83; H -2.46 1.21 1.24; Si -3.02 -0.06 -0.41; Si 2.59 1.69 0.02; Si 1.05 -2.83 -0.85; Si 0.12 3.20 -0.79; Si 3.07 -1.16 0.70; H 1.90 -1.26 -2.51; Si -1.88 1.69 -2.40"}}}, "+2": {"mean_from_its_crystal_eV": {"r²SCAN": 1.48, "r²SCAN+rVV10": 1.3, "PBEsol": 1.27}, "mean_from_the_free_atom_eV": {"r²SCAN": -4.19, "r²SCAN+rVV10": -4.66, "PBEsol": -5.52, "HSE06": -4.34, "DD-PBE0": -4.35}, "r²SCAN_lowest_sites": {"cell 1": {"charge_correction_in_that_eV": 0.97, "film's_bonds_changed": {"broken": {"Si–N": 2}, "made": {"Si–Si": 1}}, "neighbours_Å": "N 2.01, N 2.04, H 2.18, N 2.27, N 2.51, N 2.59, N 2.78", "cell's_moment_μB": 0, "lowest_empty_level": {"over_the_film's_valence_edge_eV": 0.48, "share_on_the_guest": 0.53}, "atoms_within_3.6_Å_of_the_guest_xyz": "N -0.82 0.39 1.79; N -1.13 1.47 -0.84; H 1.71 0.70 1.15; N 1.64 -1.49 -0.52; N -1.18 -2.02 0.90; N -1.65 -0.85 -1.80; H 2.52 -1.00 -0.32; N 1.40 2.26 -0.81; Si 1.65 2.22 0.93; Si -1.87 -0.90 2.10; Si -2.49 0.73 -1.58; Si -2.12 -2.11 -0.62; Si -0.16 2.59 -1.64; Si -1.30 2.02 2.08; N 0.27 2.77 1.72; Si 1.69 -1.91 -2.30; Si 1.61 -3.10 0.38; N 0.93 -0.78 -3.33"}, "cell 2": {"from_its_crystal_eV": 1.28, "charge_correction_in_that_eV": 0.96, "film's_bonds_changed": {"broken": {"Si–N": 1, "Si–H": 1}, "made": {"Si–Si": 1}}, "neighbours_Å": "H 1.84, N 2.10, H 2.21, N 2.29, N 2.40, N 2.48, N 2.49, N 2.51", "cell's_moment_μB": 0, "lowest_empty_level": {"over_the_film's_valence_edge_eV": 0.82, "share_on_the_guest": 0.47}, "atoms_within_3.6_Å_of_the_guest_xyz": "H -1.35 0.97 0.78; N -0.40 -2.00 -0.53; H -1.88 0.33 -1.11; N 1.56 1.62 -0.42; N 0.29 0.26 -2.37; N -0.74 -1.15 2.07; N 1.79 -1.41 1.01; N 1.05 0.89 2.09; Si 0.16 -2.34 1.11; Si 1.14 2.40 1.13; Si -1.44 0.12 -2.55; Si 1.04 1.82 -2.09; Si -0.13 0.14 3.18; Si 2.57 -0.13 2.02; Si -0.58 -2.67 -2.13; H -3.12 -1.37 0.95; N -0.16 3.46 0.76; Si 2.83 -2.13 -0.24; H -2.50 2.59 0.10"}}}, "+3": {"mean_from_its_crystal_eV": {"r²SCAN": 3.15, "r²SCAN+rVV10": 2.94, "PBEsol": 2.75}, "mean_from_the_free_atom_eV": {"r²SCAN": -2.52, "r²SCAN+rVV10": -3.01, "PBEsol": -4.04, "HSE06": -2.73, "DD-PBE0": -2.73}, "r²SCAN_lowest_sites": {"cell 1": {"from_its_crystal_eV": 3.29, "charge_correction_in_that_eV": 2.19, "film's_bonds_changed": "none", "neighbours_Å": "H 2.06, H 2.15, N 2.27, N 2.40, N 2.40, N 2.48, N 2.96", "cell's_moment_μB": 1.0, "guest's_Hirshfeld_moment_μB": 0.74, "highest_filled_level": {"over_the_film's_valence_edge_eV": -1.21, "share_on_the_guest": 0.51}, "lowest_empty_level": {"over_the_film's_valence_edge_eV": -0.23, "share_on_the_guest": 0.54}, "atoms_within_3.6_Å_of_the_guest_xyz": "H 1.35 -1.30 -0.86; H 1.13 0.93 -1.58; N -2.25 0.18 -0.23; N 0.84 2.18 0.56; N -0.53 -0.31 2.33; N 1.94 -0.10 1.55; N -0.72 -2.82 -0.51; Si 0.97 -1.18 2.57; Si 1.52 2.37 -1.08; Si -2.27 1.92 -0.60; H 2.81 -0.51 1.22; Si 0.85 -2.75 -1.18; Si -0.82 2.90 0.85; Si 1.98 1.66 1.85; N 0.99 -2.67 1.72; Si -2.90 -0.76 -1.57; N -1.45 2.38 -2.02; Si -0.45 1.28 3.28"}, "cell 2": {"from_its_crystal_eV": 3.0, "charge_correction_in_that_eV": 2.07, "film's_bonds_changed": {"broken": {"Si–Si": 1, "Si–N": 2}, "made": {"Si–Si": 2, "Si–N": 1}}, "neighbours_Å": "N 2.06, N 2.10, N 2.29, N 2.31, N 2.41, N 2.45", "cell's_moment_μB": 1.0, "atoms_within_3.6_Å_of_the_guest_xyz": "N 1.60 -0.96 0.88; N -0.98 -1.75 -0.63; N 1.22 1.87 -0.50; N -1.49 -0.41 1.72; N -0.13 0.49 -2.35; N 0.70 1.18 2.03; H -2.42 0.63 -1.19; Si -1.45 -2.15 0.98; Si 0.79 2.66 1.02; Si 2.28 0.23 1.93; Si 0.63 2.07 -2.14; Si 2.44 -1.86 -0.33; Si -0.54 0.44 3.04; Si -1.88 0.39 -2.57; Si -1.06 -2.42 -2.27; Si 3.08 1.75 -0.46"}}}, "+4": {"mean_from_its_crystal_eV": {"r²SCAN": 5.15, "r²SCAN+rVV10": 4.94, "PBEsol": 4.49}, "mean_from_the_free_atom_eV": {"r²SCAN": -0.52, "r²SCAN+rVV10": -1.02, "PBEsol": -2.3, "HSE06": -0.84, "DD-PBE0": -0.83}, "r²SCAN_lowest_sites": {"cell 1": {"from_its_crystal_eV": 5.49, "charge_correction_in_that_eV": 3.59, "film's_bonds_changed": {"made": {"Si–N": 1}}, "neighbours_Å": "H 1.81, H 2.08, N 2.21, N 2.23, N 2.32, N 2.36, N 2.64", "cell's_moment_μB": 0, "lowest_empty_level": {"over_the_film's_valence_edge_eV": -0.96, "share_on_the_guest": 0.58}, "atoms_within_3.6_Å_of_the_guest_xyz": "H 1.43 -0.95 -0.59; H -0.80 0.34 1.89; N -2.20 -0.06 -0.16; N 1.16 -0.99 1.63; N 0.93 0.92 -1.92; N -0.71 2.25 -0.01; N -0.23 -2.62 -0.22; H -2.43 -0.36 -1.12; Si 1.93 -0.66 -2.04; Si -0.21 -0.75 2.84; Si 0.05 2.47 -1.63; Si -2.42 1.76 0.03; Si 1.08 -2.64 1.02; Si 2.85 -0.29 1.89"}, "cell 2": {"from_its_crystal_eV": 4.81, "charge_correction_in_that_eV": 3.32, "film's_bonds_changed": {"broken": {"Si–Si": 1, "Si–N": 2}, "made": {"Si–Si": 1, "Si–N": 1}}, "neighbours_Å": "N 2.07, N 2.10, N 2.28, N 2.32, N 2.40, N 2.44", "cell's_moment_μB": 0, "atoms_within_3.6_Å_of_the_guest_xyz": "N 1.58 -0.99 0.89; N -0.98 -1.75 -0.62; N 1.20 1.87 -0.49; N -1.49 -0.40 1.73; N -0.13 0.49 -2.35; N 0.70 1.16 2.03; Si -1.41 -2.14 1.00; H -2.42 0.63 -1.17; Si 0.77 2.66 1.03; Si 2.26 0.19 1.94; Si 0.62 2.06 -2.14; Si 2.44 -1.88 -0.32; Si -0.55 0.44 3.06; Si -1.89 0.39 -2.55; Si -1.06 -2.42 -2.26; Si 3.06 1.73 -0.45"}}}}, "doubts": ["Some of these results are doubtful; see the notes after them."], "notes_on_the_results": {"doubts": ["No lower charge than the stablest was tried.", "At charge 0 in cell 2, the guest binds to or undoes a flaw of the cell's own (Si with 3 bonds), which may hold some of the charge, and may be rarer in a real film.", "At charge +1 in cell 2, the guest binds to or undoes a flaw of the cell's own (Si with 3 bonds), which may hold some of the charge, and may be rarer in a real film.", "At charge +3 in cell 2, in r²SCAN, r²SCAN+rVV10 and PBEsol, a hole lies in the film, or in a new bond between its anions.", "At charge +3 in cell 2, in HSE06 and DD-PBE0, much of the spin lies in the film, away from the guest."]}, "run_times": ["the guest's starting places, by geometry alone, 2 runs: 15 to 16 s each on 4 vCPUs (AMD EPYC 9755).", "relaxations with a learned potential, and not DFT, 20 runs (125 atoms): 3 to 29 s each on one shared H100.", "relaxations at each charge, in r²SCAN at the searches' cutoff, in our DFT code, 2 runs (125 atoms): 173 to 176 s each on one H100.", "relaxations at each charge, in r²SCAN at the searches' cutoff, in our DFT code, 6 runs (125 atoms): 118 to 929 s each on 4 vCPUs (AMD EPYC 9755).", "single points in r²SCAN, then r²SCAN+rVV10, then PBEsol, with the search for lower states, in our DFT code, 12 runs (124 to 125 atoms): 68 to 526 s each on 8 vCPUs (AMD EPYC, AMD EPYC 9755, Intel Xeon).", "single points in HSE06, then DD-PBE0, with the search for lower states, in our DFT code, 2 runs (124 atoms): 13 to 14 s each on one H200.", "relaxations of the film with the guest taken out, in r²SCAN at the searches' cutoff, in our DFT code, 2 runs (124 atoms): 415 to 454 s each on 4 vCPUs (AMD EPYC 9755).", "single points in r²SCAN, with the search for lower states, in our DFT code, 2 runs (124 atoms): 93 to 222 s each on 8 vCPUs (AMD EPYC 9755).", "single points in HSE06, then DD-PBE0, with the search for lower states, in our DFT code, 10 runs (125 atoms): 17 to 45 s each on one H100.", "the free atom in r²SCAN, in our DFT code (1 atoms): 1,480 s on 8 vCPUs (AMD EPYC 9755).", "the free atom in r²SCAN+rVV10, in our DFT code (1 atoms): 1,393 s on 8 vCPUs (AMD EPYC 9755).", "the free atom in PBEsol, in our DFT code (1 atoms): 1,204 s on 8 vCPUs (AMD EPYC 9755).", "the free atom in HSE06, in our DFT code (1 atoms): 2,988 s on 8 vCPUs (AMD EPYC 9755).", "the free atom in DD-PBE0, in our DFT code (1 atoms): 1,407 s on 8 vCPUs (AMD EPYC 9755).", "the guest's own crystal, relaxed in r²SCAN, in our DFT code (2 atoms): 22 s on 8 vCPUs (AMD EPYC 9755).", "the guest's own crystal, relaxed in r²SCAN+rVV10, in our DFT code (2 atoms): 23 s on 8 vCPUs (AMD EPYC 9755).", "the guest's own crystal, relaxed in PBEsol, in our DFT code (2 atoms): 19 s on 8 vCPUs (AMD EPYC 9755)."]}